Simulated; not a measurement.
{"formula": "SrMnHfN3", "space_group": "P2_1/m", "property": "electric field gradients and quadrupole couplings", "method": {"name": "r²SCAN", "program": "dft", "known_error": "In our tests on 74 crystals, none a known magnet or with a U, 83 quadrupole couplings lay typically 10% from the measured ones, but small ones can be far off, and in four salts with nearly degenerate d orbitals Fe's Mössbauer splittings were mostly 1.6 to 3 times too large."}, "notes": ["The gradients are for atoms at rest. Vzz is the tensor's principal value of largest size. A coupling is the size of eQVzz/h, for the isotope's tabulated quadrupole moment Q (Stone, IAEA, INDC(NDS)-0833, 2021). A site's number counts its element's sites in the structure's order.", "Spin–orbit coupling is left out, which can move the gradients at and beside Hf. In our tests it moved some heavy elements' by next to nothing, and Bi's in Bi₂Se₃ by over half.", "The gradients are those of the magnetic state, whose order, uneven filling of the orbitals or slight distortion can give a site a gradient or an asymmetry that the structure's symmetry forbids. Where it makes a site's atoms differ, the largest is given. An NQR line leaves out the hyperfine field of that order, which would split it.", "The remaining notes are on the crystal's structure and ground state.", "r²SCAN can choose the wrong magnetic order, or give one to a crystal that really has none."], "caution": "The crystal's structure or ground state is in some doubt; see the notes after the results.", "values": {"sites": {"Sr": {"Vzz_1e21_V_per_m2": -7.25, "asymmetry": 0.6, "isotope": "87Sr", "quadrupole_coupling_size_MHz": 53.4, "highest_NQR_line_MHz": 8.64}, "Mn": {"Vzz_1e21_V_per_m2": 6.45, "asymmetry": 0.04, "Vzz_axis": "at 67° to its shortest bond (to N)", "isotope": "55Mn", "quadrupole_coupling_size_MHz": 51.5, "highest_NQR_line_MHz": 15.4}, "Hf": {"Vzz_1e21_V_per_m2": 17.5, "asymmetry": 0.02, "isotope": "177Hf", "quadrupole_coupling_size_MHz": 1423, "highest_NQR_line_MHz": 305}, "N1": {"Vzz_1e21_V_per_m2": 1.95, "asymmetry": 0.16, "isotope": "14N", "quadrupole_coupling_size_MHz": 0.963, "highest_NQR_line_MHz": 0.76}, "N2": {"Vzz_1e21_V_per_m2": -0.59, "asymmetry": 0.31, "isotope": "14N", "quadrupole_coupling_size_MHz": 0.292, "highest_NQR_line_MHz": 0.242}, "N3": {"Vzz_1e21_V_per_m2": 1.89, "asymmetry": 0.15, "isotope": "14N", "quadrupole_coupling_size_MHz": 0.933, "highest_NQR_line_MHz": 0.736}}}, "structure": {"cell": {"a": 7.016, "b": 3.436, "c": 7.839, "beta": 104.54}, "sites": [["Sr", "2e", 0.1871, 0.25, 0.1952], ["Mn", "2e", 0.0852, 0.25, 0.6059], ["Hf", "2e", 0.6551, 0.25, 0.1387], ["N", "2e", 0.1303, 0.25, 0.8553], ["N", "2e", 0.5534, 0.25, 0.8633], ["N", "2e", 0.8314, 0.25, 0.435]], "relaxed_in": "r²SCAN", "starting_structure": "a calculated one from the Alexandria database"}, "ground_state": {"method": "r²SCAN", "program": "dft", "energy_above_hull_meV_per_atom": 100, "magnetic_order": "antiferromagnetic"}, "notes_on_the_results": {"notes": ["By Löwdin's projections, Mn's d orbitals hold 5.50 electrons, and dxy + dx²−y² − (dxz + dyz)/2 − dz² is −0.15, with z along the axis of Vzz. These counts move charge from anions to cations, so they compare only between sites with like neighbours, and to about 0.03 electron. A positive imbalance makes Vzz more positive, but uneven p orbitals, which aren't counted, often outweigh it.", "The remaining notes are on the crystal's structure and ground state.", "Calculated moments can open a gap as narrow as this crystal's in one that is really a metal, as r²SCAN's do in TaSe₂, though a real gap may also be wider."]}, "run_times": {"this_property": ["r²SCAN single point with electric field gradients (12 atoms, 224 k-points, spin-polarised): 45 s on 16 vCPUs (AMD EPYC).", "r²SCAN single point (12 atoms, 224 k-points, spin-polarised): 46 s on 16 vCPUs (AMD EPYC).", "Together these used 24 vCPU-minutes."]}}